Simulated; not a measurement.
{"material": "amorphous Fe₆₆Co₂₀Y₁₄", "nominal_atomic_percent": {"Co": 20.0, "Fe": 66.0, "Y": 14.0}, "how_its_cells_were_made": "The learned potential PET-OMat-S 1.0 cooled 4 melts of about 100 atoms (starting temperature 1600 to 1800 K) at 12 to 14 K/ps, with its pressure corrected to DFT's, to 45% of their starting temperature, and then to 300 K in a few ps. VASP, in r²SCAN at one k-point, with collinear spin from a ferromagnetic start, then relaxed each glass's atoms and volume at 0 K. So fast a quench leaves more disorder than a real glass has, and the composition may really crystallise or unmix.", "cell": "Number 1 of 4. One cell's values scatter about the glass's.", "atoms_in_the_cell": {"Co": 20, "Fe": 66, "Y": 14}, "structure": {"method": "A learned potential's quench, relaxed in r²SCAN by VASP.", "cubic_cell_side_angstrom": 11.31, "positions_angstrom": {"Co": [[2.92, 0.65, 11.08], [8.59, 7.39, 5.29], [7.98, 4.18, 1.96], [5.57, 8.33, 1.61], [11.03, 4.78, 7.69], [1.58, 1.13, 5.08], [4.23, 7.26, 6.05], [9.34, 0.13, 2.84], [0.19, 11.13, 3.75], [7.4, 4.83, 5.77], [6.1, 0.02, 5.33], [1.65, 3.45, 8.39], [0.94, 10.36, 6.21], [10.37, 4.48, 2.75], [10.94, 6.7, 6.37], [2.42, 4.84, 6.34], [0.06, 8.07, 1.24], [0.22, 5.59, 1.12], [7.87, 9.81, 6.77], [0.17, 4.18, 10.08]], "Fe": [[4.19, 3.73, 2.79], [7.34, 0.82, 7.2], [5.7, 4.18, 0.99], [4.4, 1.76, 4.67], [0.42, 2.96, 0.94], [4.16, 3.71, 8.3], [5.67, 10.1, 3.13], [7.53, 7.92, 0.43], [9.25, 6.61, 1.62], [8.87, 5.75, 7.33], [7.96, 10.14, 4.36], [1.77, 6.89, 2.8], [7.32, 8.04, 3.25], [10.03, 2.1, 10.68], [3.39, 5.62, 4.27], [6.03, 8.82, 5.23], [7.67, 8.62, 9.34], [9.22, 8.18, 7.56], [7.54, 11.0, 9.38], [7.34, 6.24, 9.02], [5.07, 1.64, 6.99], [0.14, 2.52, 3.51], [10.64, 6.93, 3.78], [4.45, 7.77, 3.54], [1.67, 7.4, 5.31], [3.14, 0.13, 6.83], [6.87, 7.43, 7.0], [7.64, 5.49, 11.24], [3.86, 6.06, 1.83], [8.94, 4.24, 9.33], [4.95, 2.14, 0.05], [10.64, 2.5, 8.35], [5.88, 1.63, 9.23], [8.95, 3.26, 6.84], [2.87, 2.51, 6.62], [1.92, 6.73, 0.23], [6.31, 4.11, 3.71], [6.0, 6.35, 4.7], [8.76, 3.17, 4.05], [6.66, 3.51, 7.66], [9.91, 4.85, 5.26], [9.25, 9.47, 11.26], [5.33, 5.67, 7.52], [8.43, 0.5, 0.2], [4.79, 4.02, 5.73], [6.87, 2.39, 5.41], [0.73, 8.97, 3.41], [7.71, 10.06, 1.78], [1.07, 1.71, 10.0], [8.29, 5.73, 3.68], [0.83, 5.14, 4.51], [9.69, 8.98, 2.75], [1.85, 4.42, 2.38], [2.72, 8.9, 6.91], [9.71, 4.34, 0.36], [1.07, 1.05, 7.58], [0.35, 8.52, 7.48], [2.44, 3.28, 4.43], [3.38, 1.44, 8.96], [6.42, 6.17, 2.04], [6.06, 4.17, 9.85], [9.46, 2.2, 1.78], [0.39, 3.14, 6.08], [10.33, 9.08, 5.41], [8.29, 1.96, 9.03], [7.62, 2.85, 11.28]], "Y": [[10.27, 6.92, 10.0], [5.53, 10.62, 11.3], [2.04, 9.97, 9.42], [9.77, 0.84, 5.63], [6.63, 1.5, 2.57], [2.78, 1.4, 2.26], [10.12, 10.83, 8.74], [5.28, 9.88, 7.88], [2.2, 6.45, 8.44], [0.05, 11.15, 0.96], [2.94, 4.0, 11.02], [5.02, 6.98, 10.46], [2.91, 9.09, 1.27], [3.23, 10.09, 4.49]]}}, "density": {"method": "The volume that VASP's r²SCAN gave after the learned potential's quench.", "known_error": "Against 31 measured amorphous metals it was 3% high on average, and its root-mean-square error in a change was 9%.", "g_per_cm3": 7.01}}